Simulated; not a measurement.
{"formula": "Nb2CS", "space_group": "P6_3/mmc", "property": "dilute substitutional solute", "of": {"solute": "Sn"}, "method": {"name": "r²SCAN supercell, relaxed in a fixed cell and corrected for its strain", "program": "dft", "known_error": "In pure non-magnetic metals, plain r²SCAN missed 22 measured heats of solution by 0.13 eV on average and up to 0.5, 32 changes of volume by 0.6 Å³ and up to 3.8, with transition metals' the worst, and 18 bindings with a vacancy by 0.07 eV and up to 0.2, and all three heats at saturation were 0.3 to 0.7 eV too high; no compound was checked."}, "notes": ["One atom of Sn took the place of one of S or C or Nb in a supercell of 72 atoms that repeats every 10.0 Å, and the atoms were relaxed in the fixed cell. Each of three unlike sites was calculated.", "Only the kinds of vacancy beside the solute were calculated, and the host's commonest may be another."], "structure": {"cell": {"a": 3.325, "c": 11.542}, "sites": [["Nb", "4f", "1/3", "2/3", 0.5941], ["C", "2a", 0, 0, 0], ["S", "2c", "1/3", "2/3", 0.25]], "relaxed_in": "r²SCAN", "starting_structure": "a calculated one from the Materials Project"}, "values": {"replaces": "S", "heat_of_solution_from_its_element_eV": 1.3, "chemical_potential_of_the_replaced_atom_for_that_heat_from_its_element_eV": -2.07, "heat_of_solution_at_saturation_eV": 1.47, "change_of_volume_Å3_per_solute_atom": 7.9, "strongest_binding_with_a_neighbouring_vacancy_that_is_not_rare_at_that_chemical_potential_eV": -0.04, "that_vacancy_is_of": "S"}, "ground_state": {"method": "r²SCAN", "program": "dft", "energy_above_hull_meV_per_atom": 18, "magnetic_order": "none"}, "notes_on_the_results": {"notes": ["Its heat of solution on S is 1.30 eV, counted from grey Sn (space group Fd-3m). That is for the growth of the host that favours the solute most, with a chemical potential, counted from the element at 0 K, of −2.07 eV for S, in equilibrium with solid Nb₂C from the Materials Project, solid Nb₃S₄ from the Materials Project and solid Nb₆C₅ (structure by analogy). The heat would be 4.20 eV on C and 4.64 eV on Nb, in the growth that favours each. At saturation the heat on S is 1.47 eV, with chemical potentials, counted from the elements at 0 K, of −0.17 eV for Sn and −2.07 eV for S, in equilibrium with solid Nb₂C from the Materials Project, solid Nb₃S₄ from the Materials Project, solid Nb₆C₅ (structure by analogy) and solid Nb₂SnC from the Materials Project. That heat depends on how stable solid Nb₆C₅ really is, for which only a predicted structure was used. The higher the heat at saturation, the less dissolves. r²SCAN puts grey tin about 0.1 eV too low beside the metal, which raises a heat that is counted from it.", "With the Sn on S, relaxing moves the nearest atoms: 6 Nb by 0.09 Å outwards. The Sn stays on the site, and as nearest neighbours has 6 Nb at 2.72 Å. By the cell's stress and the host's bulk modulus, each atom of Sn would swell the crystal by 7.9 Å³, or 57% of a mean atom's volume. For the fixed cell's strain, 0.03 eV has been taken off its energy there. This state has no moments, and no run started with one on the solute.", "On C the Sn would change the volume by +21.3 Å³, and has 6 Nb at 2.61 Å. On Nb it would change the volume by +8.1 Å³, and has 3 C at 2.26 Å and 3 S at 2.66 Å.", "Its binding energy with a vacancy of S at 3.33 Å is −0.04 eV, so they repel. There the Sn, which is on S, moves 0.07 Å towards the empty site. With other neighbours it is −0.06 eV for Nb at 2.63 Å. Each is counted from the solute and the vacancy in cells of their own, with every cell corrected for its strain. A lone vacancy takes 0.64 eV on S and 1.05 eV on Nb, in the growth for which the heat of solution is given. A kind that takes over 0.3 eV more than the cheapest is rare, and its binding doesn't count.", "No site between the atoms was calculated. Each cell was relaxed again after the Sn, or a lone vacancy's neighbour, had been pushed 0.3 Å off its place, so that no symmetry could hold it. That gained no more than 0.02 eV. A lower form may still have been missed. Zero-point motion and the entropy of vibrations are left out."]}, "run_times": {"this_property": ["Choice of a supercell: 4 s on 16 vCPUs (AMD EPYC).", "r²SCAN single point, 3 runs (8 atoms, 1,620 k-points): 19 s each on 4 vCPUs, summing to 57 s.", "r²SCAN single point, 14 runs: from 30 s (71 atoms, 3×3×3 k-mesh, spin-polarised) to 7.5 min (71 atoms, 180 k-points) on 16 vCPUs, summing to 27 min.", "r²SCAN relaxation in a fixed cell, 21 runs (3×3×3 k-mesh): from 19 s (72 atoms, 5 steps) to 3.4 min (72 atoms, 7 steps) on 16 vCPUs, summing to 22 min.", "Together these used 13 vCPU-hours.", "Its runs, timed or not, include those on the perfect crystal, but not any shared ones behind its elements' energies and its competing phases."]}}